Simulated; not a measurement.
{"title": "the dangling bond of (*Si)₃Si• taking Cl from CH₃Cl, on Si(111), with one F on each top Si atom", "sort": "a dangling bond's halogenation", "process": "chemical etching, by neutral molecules or atoms in a vacuum, with no ions, light or solvent", "equation": "(*Si)₃Si• + CH₃Cl(g) → (*Si)₃SiCl + CH₃(g)", "notation": "A star marks an atom that is bound to the rest of the solid, a dot a dangling bond, and (g) one molecule or atom in the gas.", "surface": "Si(111), with one F on each top Si atom. On the reacting Si atom, F was taken off, which leaves a dangling bond.", "molecules": ["CH₃Cl, chloromethane"], "series": [{"series": "A dangling bond takes a halogen from a molecule (the surface: Si(111), with one F on each top Si atom; the site: 1; the atom's end groups: none; the atom's bonds to the solid: 3)", "what_changes": "the etchant", "here": "CH₃Cl"}, {"series": "A dangling bond takes a halogen from a molecule (the etchant: CH₃Cl; the atom's end groups: none; the atom's bonds to the solid: 3)", "what_changes": "the surface and its site", "here": "Si(111), with one F on each top Si atom; site 1; (*Si)₃Si"}], "method": {"slab": "The slab was cut from the bulk crystal, with 3 bilayers and an H-capped back. The lowest bilayer and its H are held. For this record DFT relaxed all but the 27 held atoms of the slab's 71 (Si₅₄H₉F₈), in a periodic cell of 11.53 by 11.53 Å at 120° (1.15 nm²) that is 27.5 Å high.", "dft": "Plane-wave PAW DFT, with a cutoff of 570 eV (around which the plane waves fade out), a 2×2 mesh of k-points shifted from Γ by 0.5 and 0.5 of a step, Gaussian smearing of 0.01 eV and a dipole correction. Each gas is one molecule in a box, at the same cutoff. Structures were converged on r²SCAN+rVV10's own forces, to 0.03 eV/Å unless a doubt says otherwise, by our optimiser, in which a learned potential only chooses the next point. Each energy is then a single point with a search for lower electronic states, magnetic ones included. The values in HSE06-D3(BJ), rev-vdW-DF2 and RPBE are such single points on r²SCAN+rVV10's structures, and not those methods' own minima or saddles. RPBE has no dispersion term, so can put a state that dispersion binds, as it does a large adsorbed molecule, far too high.", "search": "Paths were searched with the potential PET-MAD (PET-MAD-S 1.6, learned from r²SCAN without spin), with D3(BJ) added. From 1 choice of reacting atoms it relaxed 110 poses with the bonds half made, tried to climb from 16 of them to saddles, and drove the bonds from 10 other starts, and found 22 paths, repeats included. 2 of the lowest paths were then tried in DFT. The record gives one that runs downhill from the gas if there is one, and otherwise the lowest, preferring those without side reactions. Each saddle has a negative curvature in DFT, and was followed down on both sides. A lower path, or another reaction altogether, may exist. Any barrier between the gas and the path's start wasn't searched for in DFT. Beside those counts, a second search from 33 new starts, with another learned potential, offered DFT two further paths. The path that is given came from it. The lowest product was also sought by a second search, from new starts.", "clusters": "A value “on a cluster” is the slab's in HSE06-D3(BJ), plus the named method's less HSE06-D3(BJ)'s on CH12ClSi4, which is cut from each structure around the reacting atoms, with H on its 9 cut bonds. A gas is its own cluster. Those runs are the DFT code's, all-electron and scalar-relativistic, with the functionals in x2c-TZVPPall with added diffuse functions, and with no counterpoise correction. CCSD(T) is on restricted Hartree–Fock orbitals, with a frozen core and frozen natural orbitals, in x2c-TZVPPall, and MP2 adds the step to x2c-QZVPPall with diffuse functions, without extrapolating. Whatever the cluster leaves out, such as most of a molecule's binding by dispersion, stays the hybrid's. As a test of the cut, the change from r²SCAN+rVV10 to HSE06-D3(BJ) in the barrier differs by 0.04 eV between cluster and slab, or 18% of that value.", "zero_point_terms": "They are harmonic, from the vibrations of 9 atoms at and around the reacting bonds, with all the others held."}, "known_errors": ["For five abstractions of H from silanes and germane by H or Br atoms in the gas, whose measured activation energies are 0.03 to 0.22 eV, r²SCAN+rVV10 and HSE06-D3(BJ) gave no barrier, and CCSD(T) on r²SCAN+rVV10's paths was 67% too low, so all missed our mark.", "In a random 44 steps with a whole barrier, a harder search from another seed moved that by a mean 0.04 eV (3%), and lowered no highest saddle by over 0.05 eV, but in two it found only a barrier 0.3 or 0.5 eV (5 or 48%) higher. Of eight with a partial or stray path, it lowered one by 1.05 eV (75% of those barriers' mean). Of 11 with no barrier, it gave a saddle in one. ", "Energies are electronic ones, extrapolated to no smearing, with no zero-point, thermal or entropy terms and no spin–orbit coupling. They hold for this slab and coverage, and the slab's size wasn't varied for this case."], "doubts": ["Semilocal DFT spreads an unpaired electron too widely, which usually lowers a radical's barriers, and can remove them.", "The full, ordered layer is an idealised ending."], "reacting_bonds": {"mechanism_searched": "The reacting Si atom takes Cl from the molecule, whose rest leaves as a radical. Its taking H instead wasn't searched, and may be easier.", "site_and_mechanism": "directly", "bonds_to_form": ["Si46–Cl76"], "bonds_to_break": ["Cl76–C72"]}, "outcome": "One saddle was found on the path.", "values": [{"quantity": "barrier", "definition": "The energy of the saddle less that of the path's start.", "eV": {"r²SCAN+rVV10": 0.22, "CCSD(T) on a cluster": 0.51, "HSE06-D3(BJ)": 0.4, "rev-vdW-DF2": 0.2, "RPBE": 0.25, "ωB97M-V on a cluster": 0.53}, "agreement": "The slab's 3 methods with dispersion span 0.20 eV, or 91% of r²SCAN+rVV10's value.", "zero_point_term_to_add_eV": {"r²SCAN+rVV10": -0.06}}, {"quantity": "saddle's energy from the gas", "definition": "The energy of the saddle less that of the reactants apart. It's negative where the saddle lies below the gas's level.", "eV": {"r²SCAN+rVV10": -0.11, "CCSD(T) on a cluster": 0.2, "HSE06-D3(BJ)": 0.05, "rev-vdW-DF2": -0.13, "RPBE": 0.3, "ωB97M-V on a cluster": 0.22}, "agreement": "The slab's 3 methods with dispersion disagree on the sign, and span 0.18 eV, or 164% of r²SCAN+rVV10's value. RPBE, without dispersion, has the opposite sign to r²SCAN+rVV10. CCSD(T) on a cluster has the opposite sign to r²SCAN+rVV10. ωB97M-V on a cluster has the opposite sign to r²SCAN+rVV10.", "zero_point_term_to_add_eV": {"r²SCAN+rVV10": -0.04}}, {"quantity": "reverse barrier", "definition": "The energy of the saddle less that of the path's end.", "eV": {"r²SCAN+rVV10": 0.53, "CCSD(T) on a cluster": 0.77, "HSE06-D3(BJ)": 0.56, "rev-vdW-DF2": 0.3, "RPBE": 0.46, "ωB97M-V on a cluster": 0.8}, "agreement": "The slab's 3 methods with dispersion span 0.26 eV, or 49% of r²SCAN+rVV10's value.", "zero_point_term_to_add_eV": {"r²SCAN+rVV10": 0.1}}, {"quantity": "largest rise", "definition": "Each method's own largest rise from one state to a later one, between the reactants and the products, among the states that it calculated. In r²SCAN+rVV10 it's from the path's start to the saddle.", "eV": {"r²SCAN+rVV10": 0.22, "CCSD(T) on a cluster": 0.51, "HSE06-D3(BJ)": 0.4, "rev-vdW-DF2": 0.2, "RPBE": 0.3, "ωB97M-V on a cluster": 0.53}, "agreement": "The slab's 3 methods with dispersion span 0.20 eV, or 91% of r²SCAN+rVV10's value.", "zero_point_term_to_add_eV": {"r²SCAN+rVV10": -0.06}}, {"quantity": "adsorption energy", "definition": "The energy of the path's start less that of the reactants apart. It's negative where the gas binds, before it reacts. Only places near the reacting sites were searched.", "eV": {"r²SCAN+rVV10": -0.33, "CCSD(T) on a cluster": -0.3, "HSE06-D3(BJ)": -0.35, "rev-vdW-DF2": -0.33, "RPBE": 0.04, "ωB97M-V on a cluster": -0.32}, "agreement": "The slab's 3 methods with dispersion agree on the sign, and span 0.02 eV, or 6% of r²SCAN+rVV10's value. RPBE, without dispersion, has the opposite sign to r²SCAN+rVV10.", "zero_point_term_to_add_eV": {"r²SCAN+rVV10": 0.03}}, {"quantity": "reaction energy", "definition": "The energy of the products apart less that of the reactants apart. It's negative where the step releases energy. The surface after was relaxed from this path's end, and may not be in its lowest form.", "eV": {"r²SCAN+rVV10": -0.55, "CCSD(T) on a cluster": -0.47, "HSE06-D3(BJ)": -0.4, "rev-vdW-DF2": -0.33, "RPBE": -0.17, "ωB97M-V on a cluster": -0.49}, "agreement": "The slab's 3 methods with dispersion agree on the sign, and span 0.22 eV, or 40% of r²SCAN+rVV10's value. RPBE, without dispersion, has the same sign as r²SCAN+rVV10.", "zero_point_term_to_add_eV": {"r²SCAN+rVV10": -0.17}}, {"quantity": "reaction energy before anything leaves", "definition": "The energy of the path's end less that of the reactants apart.", "eV": {"r²SCAN+rVV10": -0.64, "CCSD(T) on a cluster": -0.57, "HSE06-D3(BJ)": -0.51, "rev-vdW-DF2": -0.43, "RPBE": -0.16, "ωB97M-V on a cluster": -0.58}, "agreement": "The slab's 3 methods with dispersion agree on the sign, and span 0.21 eV, or 33% of r²SCAN+rVV10's value. RPBE, without dispersion, has the same sign as r²SCAN+rVV10.", "zero_point_term_to_add_eV": {"r²SCAN+rVV10": -0.14}}, {"quantity": "desorption energy of what leaves", "definition": "The energy of the products apart less that of the path's end. It includes the surface's relaxation afterwards, and no barrier to it was searched for.", "eV": {"r²SCAN+rVV10": 0.09, "CCSD(T) on a cluster": 0.09, "HSE06-D3(BJ)": 0.11, "rev-vdW-DF2": 0.1, "RPBE": -0.01, "ωB97M-V on a cluster": 0.1}, "agreement": "The slab's 3 methods with dispersion agree on the sign, and span 0.02 eV.", "zero_point_term_to_add_eV": {"r²SCAN+rVV10": -0.03}}], "rate_constants": {"about": "log₁₀ of rates in s⁻¹ over one saddle at one site, by harmonic transition-state theory. Each takes its method's energies, and r²SCAN+rVV10's quantum vibrations of the atoms that the zero-point terms cover, with those under 50 cm⁻¹ raised to that. The spread is that of the methods with dispersion. It isn't the whole error, since tunnelling, other paths, anharmonic motion and the other atoms' entropy are left out. None is given where a barrier is too low for the theory, or from a molecule that the method binds by under 3kT. They haven't been checked against measurements, and aren't rates of growth or etching.", "tables": [{"of": "From the gas over the saddle. It's for a free site and an ideal gas at 1 Torr, and holds while adsorbed molecules mostly desorb again. None is given where they would mostly fill the site.", "rates": [{"celsius": 25, "log10_per_second": {"r²SCAN+rVV10": 4.6, "CCSD(T) on a cluster": -0.7, "HSE06-D3(BJ)": 1.9, "rev-vdW-DF2": null, "RPBE": -2.2, "ωB97M-V on a cluster": -0.9}}, {"celsius": 250, "log10_per_second": {"r²SCAN+rVV10": 4.0, "CCSD(T) on a cluster": 1.0, "HSE06-D3(BJ)": 2.5, "rev-vdW-DF2": 4.2, "RPBE": 0.1, "ωB97M-V on a cluster": 0.9}, "spread_in_decades": 3.3}, {"celsius": 600, "log10_per_second": {"r²SCAN+rVV10": 3.9, "CCSD(T) on a cluster": 2.1, "HSE06-D3(BJ)": 3.0, "rev-vdW-DF2": 4.0, "RPBE": 1.6, "ωB97M-V on a cluster": 2.0}, "spread_in_decades": 2.0}]}, {"of": "From the path's start over the saddle. The molecule can desorb instead, so this doesn't rank gases by how readily they react.", "rates": [{"celsius": 25, "log10_per_second": {"r²SCAN+rVV10": 9.5, "CCSD(T) on a cluster": 4.8, "HSE06-D3(BJ)": 6.6, "rev-vdW-DF2": 10.0, "RPBE": null, "ωB97M-V on a cluster": 4.3}, "spread_in_decades": 5.7}, {"celsius": 250, "log10_per_second": {"r²SCAN+rVV10": 10.9, "CCSD(T) on a cluster": 8.1, "HSE06-D3(BJ)": 9.1, "rev-vdW-DF2": 11.1, "RPBE": null, "ωB97M-V on a cluster": 7.9}, "spread_in_decades": 3.2}, {"celsius": 600, "log10_per_second": {"r²SCAN+rVV10": 11.6, "CCSD(T) on a cluster": 10.0, "HSE06-D3(BJ)": 10.6, "rev-vdW-DF2": 11.7, "RPBE": null, "ωB97M-V on a cluster": 9.8}, "spread_in_decades": 1.9}]}]}, "notes": ["A separate search over sites and conformers found no product of this equation alone that lies more than 0.05 eV below this path's."], "states": {"about": "All of these are r²SCAN+rVV10's, unless a key names another method. An atom's number is its place in the cell, and a bonded neighbour is any atom within about 1.3 times the sum of the covalent radii, which at a saddle can be a mere contact. Energies count from the surface before the step, with any arriving gas far away. An imaginary wavenumber is from DFT's curvature along a direction that the optimiser's model gave, so its size is a lower limit. Stiff vibrations are the harmonic ones above 1300 cm⁻¹, of the atoms around the reacting bonds alone. Bader's charges are left out where their basins were doubtful, and on a slab with covalent bonds between like atoms, where their signs can mislead. Löwdin's are on another scale, and are too positive by the electrons that their orbitals miss, as their mean shows. Atoms' moments are Hirshfeld's. A slab's gap and edges are those of the whole thin slab at its k-points, surface states and underside included, so they aren't the material's own. Those points omit Γ, so they can overstate even the slab's gap, and serve only to compare states. Where a molecule has no bound empty level, its LUMO is a state of its box. The dipole is the whole cell's, and is positive where its positive end is on top.", "in_order": [{"state": "the surface before the step", "is": "a minimum", "bonded_neighbours_Å": {"Si46": "Si45 2.32, Si43 2.32, Si37 2.33"}, "loewdin_charges_e": {"Si46": 0.08, "mean of all atoms": 0.05}, "moments_muB": {"cell": 1.0, "Si46": 0.6}, "gap_eV": {"r²SCAN+rVV10": 1.18, "HSE06-D3(BJ)": 1.57}, "band_edges_from_the_vacuum_eV": {"r²SCAN+rVV10": {"highest_filled": -6.63, "lowest_empty": -5.45}, "HSE06-D3(BJ)": {"highest_filled": -6.97, "lowest_empty": -5.4}}, "dipole_e_Å": -1.08}, {"state": "the arriving gas", "is": "a molecule of CH₃Cl", "lengths_Å": {"Cl76–C72": 1.78}, "stiff_vibrations_per_cm": [1374, 1478, 1478, 3072, 3169, 3170], "bonded_neighbours_Å": {"C72": "H73 1.09, H75 1.09, H74 1.09, Cl76 1.78", "Cl76": "C72 1.78"}, "loewdin_charges_e": {"C72": -0.39, "Cl76": -0.08, "mean of all atoms": 0.05}, "homo_lumo_gap_eV": {"r²SCAN+rVV10": 7.02, "HSE06-D3(BJ)": 7.53}}, {"state": "the path's start", "is": "a minimum", "energy_eV": -0.33, "lengths_Å": {"Si46–Cl76": 3.14, "Cl76–C72": 1.8}, "stiff_vibrations_per_cm": [1363, 1471, 1478, 3080, 3185, 3193], "bonded_neighbours_Å": {"Si46": "Si37 2.32, Si45 2.32, Si43 2.32", "C72": "H74 1.08, H73 1.08, H75 1.08, Cl76 1.80", "Cl76": "C72 1.80"}, "loewdin_charges_e": {"Si46": 0.09, "C72": -0.39, "Cl76": -0.06, "mean of all atoms": 0.05}, "moments_muB": {"cell": 1.0, "Si46": 0.55}, "gap_eV": {"r²SCAN+rVV10": 1.11, "HSE06-D3(BJ)": 1.45}, "dipole_e_Å": -0.71}, {"state": "the saddle", "is": "a saddle", "energy_eV": -0.11, "lengths_Å": {"Si46–Cl76": 2.33, "Cl76–C72": 2.05}, "angles_deg": {"C72–Cl76–Si46": 158}, "imaginary_wavenumber_per_cm": 330, "stiff_vibrations_per_cm": [1427, 1437, 3095, 3250, 3254], "bonded_neighbours_Å": {"Si46": "Si37 2.33, Si45 2.33, Si43 2.34, Cl76 2.33", "C72": "H74 1.08, H73 1.08, H75 1.08, Cl76 2.05", "Cl76": "C72 2.05, Si46 2.33"}, "loewdin_charges_e": {"Si46": 0.2, "C72": -0.4, "Cl76": -0.09, "mean of all atoms": 0.05}, "moments_muB": {"cell": 1.0, "C72": 0.31, "Si46": 0.29}, "gap_eV": {"r²SCAN+rVV10": 0.73, "HSE06-D3(BJ)": 0.98}, "dipole_e_Å": -0.62}, {"state": "the path's end", "is": "a minimum", "energy_eV": -0.64, "lengths_Å": {"Si46–Cl76": 2.06, "Cl76–C72": 3.49}, "stiff_vibrations_per_cm": [1402, 1404, 3113, 3290, 3294], "bonded_neighbours_Å": {"Si46": "Cl76 2.06, Si45 2.34, Si37 2.34, Si43 2.34", "C72": "H74 1.08, H75 1.08, H73 1.08", "Cl76": "Si46 2.06"}, "loewdin_charges_e": {"Si46": 0.4, "C72": -0.48, "Cl76": -0.17, "mean of all atoms": 0.05}, "moments_muB": {"cell": -1.0, "C72": -0.8}, "gap_eV": {"r²SCAN+rVV10": 0.54, "HSE06-D3(BJ)": 1.11}, "dipole_e_Å": -1.11}, {"state": "the surface after the step", "is": "a minimum", "lengths_Å": {"Si46–Cl76": 2.06}, "bonded_neighbours_Å": {"Si46": "Cl76 2.06, Si45 2.34, Si37 2.34, Si43 2.34", "Cl76": "Si46 2.06"}, "loewdin_charges_e": {"Si46": 0.4, "Cl76": -0.18, "mean of all atoms": 0.05}, "gap_eV": {"r²SCAN+rVV10": 1.3, "HSE06-D3(BJ)": 1.73}, "band_edges_from_the_vacuum_eV": {"r²SCAN+rVV10": {"highest_filled": -6.69, "lowest_empty": -5.39}, "HSE06-D3(BJ)": {"highest_filled": -7.06, "lowest_empty": -5.33}}, "dipole_e_Å": -1.13}, {"state": "the leaving gas", "is": "a molecule of CH₃", "stiff_vibrations_per_cm": [1402, 1403, 3117, 3294, 3295], "bonded_neighbours_Å": {"C72": "H75 1.08, H74 1.08, H73 1.08"}, "loewdin_charges_e": {"C72": -0.48, "mean of all atoms": 0.04}, "moments_muB": {"molecule": 1.0, "C72": 0.82}, "homo_lumo_gap_eV": {"r²SCAN+rVV10": 3.84, "HSE06-D3(BJ)": 4.4}}]}, "structures": {"about": "Positions in Å of the reacting groups and the atoms that hold them, with the vacuum along +z. The minima and saddles are r²SCAN+rVV10's. The slab is periodic in its plane, so two bonded atoms may be printed a cell apart.", "the path's start": "Si37 5.76 5.54 13.79; Si43 1.92 5.55 13.77; Si45 3.85 2.23 13.79; Si46 3.84 4.44 14.49; C72 6.06 3.26 18.54; H73 6.26 2.24 18.25; H74 6.94 3.88 18.43; H75 5.66 3.32 19.55; Cl76 4.80 3.91 17.44", "the saddle": "Si37 5.76 5.54 13.76; Si43 1.94 5.54 13.78; Si45 3.84 2.23 13.76; Si46 3.86 4.43 14.52; C72 5.33 3.66 18.48; H73 5.53 2.61 18.30; H74 6.20 4.31 18.44; H75 4.61 3.88 19.26; Cl76 4.30 4.20 16.79", "the path's end": "Si37 5.76 5.55 13.77; Si43 1.92 5.55 13.77; Si45 3.84 2.22 13.77; Si46 3.84 4.44 14.53; C72 6.20 3.39 18.97; H73 6.23 2.49 18.38; H74 6.85 4.22 18.73; H75 5.52 3.46 19.80; Cl76 3.86 4.43 16.59"}, "run_times": ["r²SCAN+rVV10 relaxation, with the learned potential PET-MAD choosing the steps, 9 runs (71 to 76 atoms): 37 to 1,924 s each on 16 vCPUs (AMD EPYC, Intel Xeon).", "r²SCAN+rVV10 single point, with a search for lower electronic states, 12 runs (71 to 76 atoms): 81 to 1,794 s each on 16 vCPUs (AMD EPYC, Intel Xeon).", "search for the step's paths with the learned potential PET-MAD and D3(BJ) (76 atoms): 1,489 s on 16 vCPUs (AMD EPYC).", "starts for a second search with the learned potential PET-MAD and D3(BJ) (76 atoms): 131 s on 8 vCPUs (Intel Xeon).", "searches for saddles and their ends with a learned potential, and not DFT (76 atoms): 31 s on one shared H100.", "single points on a second search's paths with the learned potential PET-MAD and D3(BJ) (76 atoms): 53 s on 4 vCPUs (Intel Xeon).", "r²SCAN+rVV10 relaxation of a molecule in the DFT code, with the learned potential PET-MAD choosing the steps, 3 runs (4 to 5 atoms): 21 to 161 s each on 8 vCPUs (AMD EPYC, Intel Xeon).", "r²SCAN+rVV10 single point of a molecule in the DFT code, with a search for lower electronic states, 3 runs (4 to 5 atoms): 24 to 104 s each on 8 vCPUs (AMD EPYC, Intel Xeon).", "r²SCAN+rVV10 search for saddles and their ends in the DFT code, with the learned potential PET-MAD choosing the steps (76 atoms): 1,515 s on 16 vCPUs (AMD EPYC).", "search for the lowest product with the learned potential PET-MAD and D3(BJ) (76 atoms): 60 s on 16 vCPUs (AMD EPYC).", "first guesses at the step's saddles with the learned potential PET-MAD and D3(BJ) (76 atoms): 208 s on 16 vCPUs (AMD EPYC).", "relaxations with a learned potential, and not DFT (72 atoms): 21 s on one shared H100.", "checks of the proposed structures with the learned potential PET-MAD and D3(BJ) (76 atoms): 39 s on 8 vCPUs (AMD EPYC).", "rev-vdW-DF2 single point of a molecule in the DFT code, with a search for lower electronic states, 2 runs (4 to 5 atoms): 57 to 67 s each on 8 vCPUs (Intel Xeon).", "RPBE single point of a molecule in the DFT code, with a search for lower electronic states, 2 runs (4 to 5 atoms): 20 to 32 s each on 8 vCPUs (Intel Xeon).", "HSE06-D3(BJ) single point of a molecule in the DFT code, with a search for lower electronic states, 2 runs (4 to 5 atoms): 23 to 54 s each on 8 vCPUs (Intel Xeon).", "rev-vdW-DF2 single point, with a search for lower electronic states (71 atoms): 54 s on 16 vCPUs (AMD EPYC).", "RPBE single point, with a search for lower electronic states (71 atoms): 51 s on 16 vCPUs (AMD EPYC).", "HSE06-D3(BJ) single point, with a search for lower electronic states (71 atoms): 17 s on one H200.", "rev-vdW-DF2 single points on 4 structures in the DFT code, with a search for lower electronic states (76 atoms): 633 s on 16 vCPUs (AMD EPYC).", "RPBE single points on 4 structures in the DFT code, with a search for lower electronic states (76 atoms): 218 s on 16 vCPUs (AMD EPYC).", "HSE06-D3(BJ) single points on 4 structures in the DFT code, with a search for lower electronic states (76 atoms): 2,206 s on 16 vCPUs (Intel Xeon 6975P-C).", "r²SCAN+rVV10 force constants by finite differences in the DFT code, 5 runs (71 to 76 atoms): 317 to 1,800 s each on 16 vCPUs (AMD EPYC, Intel Xeon, Intel Xeon 6975P-C).", "r²SCAN+rVV10 force constants by finite differences in the DFT code, 2 runs (4 to 5 atoms): 325 to 362 s each on 8 vCPUs (Intel Xeon).", "single points of a molecule or a capped cluster in HSE06-D3(BJ), ωB97M-V, r²SCAN+rVV10, in a triple-zeta basis, in the DFT code, 7 runs (4 to 18 atoms): 4 to 38 s each on 8 vCPUs (AMD EPYC, AMD EPYC 9755).", "CCSD(T) of a molecule or a capped cluster in a triple-zeta basis, with MP2 in a quadruple-zeta one, in the DFT code, 4 runs (4 to 14 atoms): 7 to 151 s each on 8 vCPUs (AMD EPYC, AMD EPYC 9755).", "CCSD(T) of a molecule or a capped cluster in a triple-zeta basis, with MP2 in a quadruple-zeta one, in the DFT code, 3 runs (18 atoms): 133 to 209 s each on 16 vCPUs (AMD EPYC, AMD EPYC 9755, Intel Xeon 6975P-C)."]}